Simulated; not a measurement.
{"material": "ZrW₂ on GaN(0001)", "family": "contacts to nitride semiconductors", "design": {"semiconductor": "GaN", "face": "(0001)", "contact": "ZrW2"}, "name": "ZrW₂ on GaN(0001)", "semiconductor": "GaN", "semiconductor_face": "(0001)", "contact": "ZrW2", "contact_structure": "relaxed from COD 1540828", "contact_space_group": "Fd-3m", "spin": "none, so any magnetic order is left out", "terminating_element": null, "segregated_element": null, "method": "Periodic cells of alternating semiconductor and contact, each with two interfaces and its own orientation of the contact, which takes the strain. The learned potential PET-MAD chose each cell's endings and arrangement. Our DFT code then relaxed all but the semiconductor's middle in r²SCAN (PAW, 480 eV). A barrier joins r²SCAN's Fermi level to the bulk's HSE06 band edges through the electrostatic potential in that middle, with spin–orbit coupling in the valence edge. It is the named face's, and the interface energy is the mean of that face's and the opposite one's. The interface energy is against the bulk semiconductor and the strained contact, whose strain energy is the learned potential's, at the chemical potentials given, which are in the middle of any range that is left free, and against the pure element for any added atoms. That with no reservoir has each cell at the potentials that favour it least, of those that the two crystals allow. A relaxation has settled once its forces are under 0.12 eV/Å and the next step promises under 0.03 eV, or once they are under 0.35 eV/Å and two steps have gained under 0.03 eV.", "check_against_measurements": {"summary": "This method failed its comparison with measurements on such contacts. Against published electron barriers of 13 contacts on GaN and AlN, it was 1.16 eV off (root mean square), though studies of n-type and p-type layers differ by more than that among themselves. Within one study, the difference between two contacts was 1.00 eV off, which is worse than the 0.42 eV of predicting none. AlGaN₂, BN, most compounds and interface energies are unchecked. That comparison came before the search was made to favour stoichiometric faces, and a rerun of most of its cases was still worse than predicting none. The calculated gaps of GaN and AlN are 3.15 and 5.61 eV, against a measured 3.43 (Liu et al., MRS Proceedings) and 6.02 (Physical Review B 82, 075208, 2010). So these values are this method's, and aren't known to be a real contact's.", "properties": {}}, "notes": ["on this polar face the barrier is rough, as the potential's slope in the semiconductor's middle is followed in a straight line to the face", "every interface is clean and at 0 K; the search lets the outer 3 to 4 Å of each crystal mix, which for a reactive metal can take up most or all of the contact, as that may be only 11 Å thick", "the search is short and can miss the lowest arrangement, and the barriers have no image lowering or band bending", "the k-mesh is shifted to leave out the zone's centre, so states at a band's very edge aren't sampled; a negative barrier means that the Fermi level lies in the band, and its size is rough", "VASP supplied the band edges' small steps from the k-mesh to the true extrema, and the spin–orbit shift", "in choosing the cells, any more or less N than a stoichiometric face has was priced at whichever end of the semiconductor's range of chemical potentials favours it least", "the search could add or remove outer atoms, so the element that meets the contact needn't be the one that usually ends this face"], "caution": "Some of these results are doubtful; see the notes after them.", "electron_barrier_eV": 1.88, "hole_barrier_eV": 1.27, "hse06_band_gap_eV": 3.15, "interface_energy_J_per_m2": -1.83, "interface_energy_with_no_reservoir_J_per_m2": -0.76, "values_are": "means over the cells", "cells_without_a_result": 0, "barrier_standard_error_eV": 0.27, "barrier_standard_error_is": "from the 0.27 eV by which such a contact's cells usually scatter", "chemical_potentials_against_the_elements_eV": {"Ga": -0.65, "N": -0.65, "Zr": -0.21, "W": -0.1}, "cells": [{"contact_face": "(111)", "contact_strains_percent": [2.4, 2.4], "area_angstrom2": 26.4, "formula": "Ga23N27W13Zr11", "electron_barrier_eV": 1.88, "hole_barrier_eV": 1.27, "interface_energy_J_per_m2": -1.83, "rough_electron_barrier_at_the_opposite_face_eV": 1.42, "depth_of_the_deepest_atom_whose_bonding_differs_from_the_bulks_angstrom": 5.2, "k_mesh": [6, 6, 1], "largest_force_eV_per_angstrom": 0.107, "relaxation_settled": true, "thickest_mixed_layer_angstrom": 1.6, "contact_atoms": 24, "contact_atoms_over_3.6_angstrom_from_the_semiconductors": 12, "structure_from_the_learned_potential": {"lattice_angstrom": [[0.0, 5.523, 0.0], [-4.783, -2.761, 0.0], [-1.753, -0.908, 39.494]], "species": ["W", "W", "W", "Zr", "W", "Zr", "N", "N", "N", "Zr", "Ga", "Ga", "N", "N", "N", "Ga", "Ga", "Ga", "N", "N", "N", "Ga", "Ga", "Ga", "N", "N", "N", "Ga", "Ga", "Ga", "N", "N", "N", "Ga", "Ga", "Ga", "N", "N", "N", "Ga", "Ga", "Ga", "N", "N", "N", "Ga", "Ga", "Ga", "Ga", "Ga", "Ga", "N", "N", "N", "Zr", "Zr", "N", "N", "N", "Zr", "W", "Zr", "W", "W", "W", "Zr", "W", "Zr", "W", "W", "W", "Zr", "W", "Zr"], "cartesian_positions_angstrom": [[-1.486, 1.814, -15.615], [-3.89, 3.147, -15.61], [-3.846, 0.396, -15.61], [-1.476, 4.551, -14.019], [-4.662, -0.973, -13.235], [-3.066, 1.788, -12.726], [-0.229, 3.546, -12.455], [-2.975, -1.556, -12.445], [-1.238, 0.617, -12.447], [-1.466, 4.556, -10.932], [-3.221, 1.876, -9.919], [-0.05, 1.803, -9.906], [-1.588, 4.6, -8.283], [-3.186, 1.844, -8.006], [-4.783, -0.922, -7.967], [-3.134, -0.032, -7.47], [-1.592, 2.824, -7.456], [-0.052, 5.491, -7.453], [-3.172, -0.005, -5.509], [-0.009, -0.011, -5.5], [-1.596, 2.776, -5.502], [0.003, 1.842, -4.882], [-1.593, -0.92, -4.849], [-3.186, 1.839, -4.876], [0.0, 1.841, -2.917], [-1.594, -0.92, -2.917], [-3.188, 1.841, -2.917], [-3.188, 0.0, -2.277], [0.0, 0.0, -2.277], [-1.594, 2.761, -2.277], [-3.188, 0.0, -0.32], [0.0, 0.0, -0.32], [-1.594, 2.761, -0.32], [0.0, 1.841, 0.32], [-1.594, -0.92, 0.32], [-3.188, 1.841, 0.32], [0.0, 1.841, 2.277], [-1.594, -0.92, 2.277], [-3.188, 1.841, 2.277], [-3.188, 0.0, 2.917], [0.0, 0.0, 2.917], [-1.594, 2.761, 2.917], [-3.192, -0.003, 4.882], [-0.002, -0.002, 4.851], [-1.598, 2.76, 4.882], [-0.004, 1.826, 5.544], [-1.584, -0.914, 5.541], [-3.203, 1.845, 5.544], [-4.773, -1.03, 8.048], [-1.507, -0.873, 8.044], [-3.269, 1.901, 8.046], [-3.083, -1.782, 9.011], [-4.784, 0.792, 9.026], [-1.707, 0.984, 9.035], [-3.182, 0.03, 10.408], [-1.56, 2.77, 10.422], [-3.106, 1.73, 11.704], [-1.662, -0.946, 11.724], [-0.078, 1.92, 11.738], [-3.331, 3.574, 12.78], [-1.59, 0.806, 12.903], [-0.07, 3.65, 13.3], [-2.446, -0.501, 15.195], [-2.422, 2.248, 15.207], [-0.056, 0.853, 15.218], [-0.046, 3.631, 16.777], [-3.23, 3.634, 17.354], [-1.64, 0.87, 17.885], [-1.635, 3.634, 19.532], [-4.03, 2.252, 19.532], [-4.028, -0.509, 19.532], [-1.64, 0.873, 21.172], [-0.045, 3.636, 21.717], [-3.234, 3.633, 22.252]]}, "structure_relaxed_in_r2scan": {"lattice_angstrom": [[0.0, 5.523, 0.0], [-4.783, -2.761, 0.0], [-1.734, -0.931, 39.403]], "species": ["W", "W", "W", "Zr", "W", "Zr", "N", "N", "N", "Zr", "Ga", "Ga", "N", "N", "N", "Ga", "Ga", "Ga", "N", "N", "N", "Ga", "Ga", "Ga", "N", "N", "N", "Ga", "Ga", "Ga", "N", "N", "N", "Ga", "Ga", "Ga", "N", "N", "N", "Ga", "Ga", "Ga", "N", "N", "N", "Ga", "Ga", "Ga", "Ga", "Ga", "Ga", "N", "N", "N", "Zr", "Zr", "N", "N", "N", "Zr", "W", "Zr", "W", "W", "W", "Zr", "W", "Zr", "W", "W", "W", "Zr", "W", "Zr"], "cartesian_positions_angstrom": [[-1.492, 1.815, -15.538], [-3.908, 3.17, -15.533], [-3.872, 0.403, -15.539], [-1.509, 4.556, -13.939], [-4.679, -0.972, -13.138], [-3.086, 1.791, -12.734], [-0.244, 3.551, -12.405], [-2.999, -1.544, -12.351], [-1.256, 0.621, -12.378], [-1.462, 4.543, -10.814], [-3.238, 1.881, -9.914], [-0.065, 1.837, -9.891], [-1.584, 4.595, -8.332], [-3.18, 1.84, -8.014], [-4.777, -0.927, -7.966], [-3.13, -0.034, -7.478], [-1.587, 2.818, -7.463], [-0.045, 5.489, -7.462], [-3.165, -0.008, -5.516], [-0.012, -0.016, -5.507], [-1.593, 2.779, -5.507], [0.006, 1.84, -4.888], [-1.592, -0.922, -4.847], [-3.184, 1.838, -4.88], [0.0, 1.841, -2.917], [-1.594, -0.92, -2.917], [-3.188, 1.841, -2.917], [-3.188, 0.0, -2.277], [0.0, 0.0, -2.277], [-1.594, 2.761, -2.277], [-3.188, 0.0, -0.32], [0.0, 0.0, -0.32], [-1.594, 2.761, -0.32], [0.0, 1.841, 0.32], [-1.594, -0.92, 0.32], [-3.188, 1.841, 0.32], [0.0, 1.841, 2.277], [-1.594, -0.92, 2.277], [-3.188, 1.841, 2.277], [-3.188, 0.0, 2.917], [0.0, 0.0, 2.917], [-1.594, 2.761, 2.917], [-3.189, 0.001, 4.876], [0.001, 0.002, 4.85], [-1.595, 2.763, 4.876], [-0.002, 1.831, 5.538], [-1.583, -0.912, 5.537], [-3.199, 1.847, 5.54], [-4.775, -1.01, 8.028], [-1.523, -0.873, 8.027], [-3.257, 1.903, 8.03], [-3.087, -1.777, 8.998], [-4.783, 0.804, 9.014], [-1.701, 0.987, 9.024], [-3.185, 0.032, 10.403], [-1.556, 2.775, 10.421], [-3.09, 1.726, 11.711], [-1.683, -0.958, 11.722], [-0.064, 1.958, 11.758], [-3.334, 3.568, 12.789], [-1.607, 0.817, 12.956], [-0.085, 3.626, 13.316], [-2.454, -0.498, 15.218], [-2.414, 2.246, 15.226], [-0.06, 0.839, 15.253], [-0.046, 3.619, 16.805], [-3.235, 3.624, 17.389], [-1.642, 0.863, 17.913], [-1.638, 3.625, 19.531], [-4.03, 2.242, 19.536], [-4.03, -0.515, 19.53], [-1.637, 0.866, 21.155], [-0.043, 3.626, 21.679], [-3.233, 3.627, 22.238]]}}], "notes_on_the_results": {"notes": ["in cell 1 one or more of the contact's atoms have at least four N neighbours, as in their nitride, which the mixed layer's thickness can miss; the barrier is that of this reacted interface", "in cell 1 the two interfaces together hold much more N than the semiconductor's formula gives, as the search could add and remove atoms; a real contact with less N to draw on could have another barrier", "in its cell the two crystals have mixed, so the interface isn't abrupt: the barrier there is that of the mixed layer found, and not of the contact's own crystal and face, and the interface energy includes the heat of that reaction, as far as this thin cell and short search let it go", "the search could add or remove atoms at the chemical potentials given, as if from a reservoir, and the interface energy includes what that gained; had the two crystals been their only source, with pure elements left over, the same cells would give −0.76 J/m², or less if those elements reacted in turn"]}, "run_times": ["structure search with the learned potential PET-MAD (74 atoms): 221 s on 16 vCPUs (Intel Xeon).", "r²SCAN relaxation in our DFT code (74 atoms): 160 s on 16 vCPUs (AMD EPYC).", "r²SCAN single point in our DFT code (74 atoms): 232 s on 16 vCPUs (AMD EPYC)."]}